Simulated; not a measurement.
{"molecule": "MnCp(CO)(OH2)", "what": "The cross section and rate for the ionisation of aqua(carbonyl)(cyclopentadienyl)manganese by electrons, with its polarisability, in the gas", "formula": "C6H7MnO2", "ligands": {"Cp": "cyclopentadienyl", "CO": "carbonyl", "OH2": "aqua"}, "about": "Each species is calculated as one molecule in vacuum, in its lowest form found. Molecules are chosen to fill series, and some have never been made.", "series": ["The ions of MCp(CO)(OH2), in the gas", "The ions of MnCp(CO)L (L neutral), in the gas"], "method": {"structure": "The lowest form found of the neutral, a quintet, from starts that the learned potential OrbMol-v2 proposed. It was relaxed in ωB97X-D3(BJ), in PySCF.", "cross_section": "The binary-encounter-Bethe (BEB) model of Kim and Rudd (Phys. Rev. A 50, 3954), a formula with no fitted constant, on the binding and kinetic energies of Hartree–Fock orbitals from PySCF 2.15.1. Those are in def2-TZVP. The level with the largest share (66%) of the orbital that ωB97X-D3(BJ)'s ion lacks is moved to ωB97M-V's vertical ionisation energy, as is any that lies above that, and the others keep Hartree–Fock's energies, which are often too deep. The rates depend strongly on those levels, so they're rougher than the peak. It's the total over all the ions that a collision gives, but leaves out excitation followed by autoionisation. Orbitals of like energies are listed together. Atoms beyond Ne have that basis uncontracted, and SBKJC core potentials, after Huo and Kim (Chem. Phys. Lett. 319, 576). Ionisation from those cores is left out.", "on_G₀W₀'s_levels": "The same sum, on ωB97X-D3(BJ)'s orbitals in that basis, with their binding energies from PySCF's G₀W₀ (density-fitted, by analytic continuation), and with no level moved. Each estimates a band of the photoelectron spectrum, without spin–orbit coupling, though beyond about 20 eV a real band often breaks up into satellites. Levels that DFT puts deeper than 40 eV only keep DFT's energies, and are marked so. A level's make-up is Löwdin's, in the free atoms' orbitals. Each spin has levels of its own, which only roughly stand for the ion's multiplets.", "dipole_and_polarisability": "ωB97M-V without its VV10 term, in PySCF, with all electrons in x2c-TZVPPall and diffuse functions. The polarisability is the electronic part alone, from the dipole in small static fields."}, "checks_against_measurements": ["On 1 measured peak cross section of a transition metal's compound, BEB on Hartree–Fock's levels is off by 0.30 Å² (2.0%), but that is too few to judge. BEB on G₀W₀'s levels is off by 9.7%.", "The rates, and the cross sections away from the peak, aren't checked.", "On 23 measured first photoelectron bands of transition metals' compounds (mostly closed shells), G₀W₀ is off by a mean of 0.25 eV (2.6%) and at most 0.7 eV, which passes the limit of 5% that was set beforehand. Their deeper levels aren't checked.", "On 16 measured polarisabilities (of hydrides, halides, three metallocenes and OsO4), ωB97M-V is off by a mean of 0.31 Å³ (3.6%), which passes the limit of 6% that was set beforehand, as do its trends. It had no case like this one, so this counts as unchecked."], "doubts": ["Some of these results are doubtful; see the notes after them."], "vertical_ionisation_energy_eV": {"ωB97M-V": 6.03, "PBE0-D3(BJ)": 6.06, "r²SCAN-D4": 6.13, "B2GP-PLYP-D3(BJ)": 5.76}, "Hartree–Fock_orbitals_[binding_eV,kinetic_eV,electrons]": [[6.5, 43.2, 1, "moved to the ionisation energy"], [8.2, 43.3, 1], [8.3, 36.2, 1], [8.9, 29.7, 2], [12.8, 80.7, 1], [13.6, 57.1, 1], [14.1, 66.5, 1], [14.3, 37.4, 5], [14.5, 41.8, 2], [14.8, 47.3, 1], [14.9, 34.3, 2], [14.9, 42.0, 1], [15.6, 116.7, 1], [15.7, 53.9, 1], [16.0, 160.1, 1], [16.2, 54.4, 1], [16.4, 139.2, 2], [16.8, 54.9, 1], [16.8, 111.4, 1], [17.3, 107.5, 1], [18.1, 56.9, 1], [18.6, 70.9, 1], [19.1, 25.9, 1], [19.2, 43.0, 1], [19.4, 61.7, 1], [20.1, 36.1, 4], [20.4, 63.1, 1], [21.4, 48.9, 2], [26.1, 41.2, 4], [31.8, 37.9, 2], [38.0, 76.5, 2], [38.7, 71.6, 2], [59.9, 91.7, 3], [74.1, 94.5, 3], [98.8, 50.2, 1], [110.6, 51.1, 1], [305.7, 435.9, 12], [560.4, 794.4, 4]], "BEB_cross_section_Å²": {"8 eV": 0.351, "10 eV": 1.2, "12 eV": 2.19, "15 eV": 3.59, "20 eV": 6.96, "30 eV": 12.6, "50 eV": 17.5, "70 eV": 18.9, "100 eV": 18.8, "200 eV": 15.5, "500 eV": 9.45, "1000 eV": 5.83}, "its_peak": {"eV": 81, "Å²": 19.0}, "BEB_rate_coefficient_for_Maxwellian_electrons_m³_per_s": {"kT = 2 eV": {"value": 1.4e-15, "with_the_methods'_highest_and_lowest_ionisation_energies": [1.3e-15, 1.5e-15]}, "kT = 3 eV": {"value": 6.7e-15, "with_the_methods'_highest_and_lowest_ionisation_energies": [6.5e-15, 7.2e-15]}, "kT = 5 eV": {"value": 3.1e-14, "with_the_methods'_highest_and_lowest_ionisation_energies": [3e-14, 3.2e-14]}, "kT = 10 eV": {"value": 1.4e-13, "with_the_methods'_highest_and_lowest_ionisation_energies": [1.3e-13, 1.4e-13]}}, "on_G₀W₀'s_levels": {"G₀W₀_levels_[binding_eV,kinetic_eV,electrons,make-up]": [[5.9, 67.4, 1, "41% C 2p, 33% Mn 3d"], [7.2, 82.2, 1, "67% C 2p, 23% Mn 3d"], [7.6, 62.1, 1, "80% C 2p"], [8.5, 35.0, 2, "90% C 2p"], [9.5, 126.6, 1, "65% Mn 3d"], [9.8, 143.5, 1, "81% Mn 3d"], [10.1, 158.9, 1, "91% Mn 3d"], [10.4, 139.0, 2, "78% Mn 3d"], [12.8, 37.7, 5, "75% C 2p"], [13.3, 36.3, 3, "69% C 2p, 20% H 1s"], [13.4, 40.7, 2, "62% C 2p"], [13.9, 54.5, 2, "66% O 2p, 25% C 2p"], [14.0, 60.6, 1, "67% O 2p"], [14.3, 47.0, 1, "36% C 2p, 30% O 2p"], [14.4, 58.9, 1, "34% C 2p, 24% O 2p"], [14.5, 53.9, 3, "67% O 2p, 29% C 2p"], [16.3, 57.8, 2, "78% O 2p"], [17.2, 27.0, 2, "56% C 2p, 30% H 1s"], [17.6, 65.6, 1, "45% O 2p, 24% C 2s"], [17.7, 36.7, 4, "47% C 2p, 25% C 2s"], [17.9, 65.8, 1, "46% O 2p, 26% C 2s"], [20.1, 49.8, 2, "69% O 2p, 28% H 1s"], [22.1, 41.8, 4, "55% C 2s, 30% C 2p"], [26.6, 38.6, 2, "64% C 2s, 24% C 2p"], [33.1, 77.8, 2, "59% O 2s"], [33.7, 72.0, 2, "71% O 2s, 25% H 1s"], [54.3, 91.8, 3, "99% Mn 3p", "DFT's"], [60.2, 93.7, 3, "100% Mn 3p", "DFT's"], [87.1, 50.1, 1, "98% Mn 3s", "DFT's"], [92.6, 50.8, 1, "98% Mn 3s", "DFT's"], [279.7, 435.4, 12, "99% C 1s", "DFT's"], [524.3, 793.8, 4, "100% O 1s", "DFT's"]], "BEB_cross_section_Å²": {"8 eV": 0.363, "10 eV": 1.2, "12 eV": 2.25, "15 eV": 4.32, "20 eV": 8.64, "30 eV": 15.2, "50 eV": 20.8, "70 eV": 22.3, "100 eV": 22.1, "200 eV": 18.2, "500 eV": 11.1, "1000 eV": 6.84}, "its_peak": {"eV": 80, "Å²": 22.4}, "BEB_rate_coefficient_for_Maxwellian_electrons_m³_per_s": {"kT = 2 eV": 1.5e-15, "kT = 3 eV": 7.5e-15, "kT = 5 eV": 3.6e-14, "kT = 10 eV": 1.6e-13}, "agreement": "Its first level, at 5.90 eV, is 2% below ωB97M-V's vertical ionisation energy. Its peak is 18% above that on Hartree–Fock's levels, and its rate at kT = 3 eV is 12% above theirs."}, "in_ωB97M-V": {"dipole_moment_D": 4.32, "mean_polarisability_Å³": 17.4}, "atoms_in_ωB97X-D3(BJ)_Å": "Mn 0.000 0.000 0.000; C -2.016 -1.199 0.183; C -1.065 -2.057 -0.446; C -0.040 -2.342 0.497; C -0.340 -1.647 1.698; C -1.567 -0.949 1.510; H -2.945 -0.841 -0.264; H -1.133 -2.454 -1.460; H 0.833 -2.972 0.323; H 0.254 -1.663 2.613; H -2.080 -0.346 2.261; C 1.662 0.716 -0.685; O 2.688 1.093 -1.078; O -1.167 2.002 0.234; H -0.963 2.634 -0.468; H -2.127 1.895 0.239", "notes_on_the_results": {"doubts": ["The methods disagree on the spin of MnCp(CO)(OH2): the triplet is lower in r²SCAN-D4, by up to 0.25 eV. The relaxed MnCp(CO)(OH2) is taken as the quintet in every method.", "In the reference determinant of B2GP-PLYP-D3(BJ), MnCp(CO)(OH2) is a mixture of spins (⟨S²⟩ is 6.77, against 6.00 for a pure quintet), which makes B2GP-PLYP-D3(BJ) less sure."]}, "run_times": ["ωB97X-D3(BJ) relaxations of a neutral species, with its vibrations, and its single points in four functionals and with spin–orbit coupling, and its ions at that structure, its Hartree–Fock orbitals and its dipole in small fields, in PySCF (16 atoms): 3,616 s on 8 vCPUs (AMD EPYC).", "ωB97X-D3(BJ) single points of a neutral and its cation, with the neutral's Hartree–Fock orbitals and G0W0 levels, in PySCF (16 atoms): 377 s on 8 vCPUs (AMD EPYC)."]}